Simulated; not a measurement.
{"formula": "Y2Ag2Se3S", "space_group": "Cm", "property": "second-order optical susceptibility", "method": {"name": "r²SCAN perturbation theory to third order, for the electrons at low frequency with the ions held", "program": "The DFT code, with our own scripts for the figures over directions", "known_error": "In our tests on CdTe, ZnGeP₂, GaAs and ZnO, whose gaps in r²SCAN are under 1.5 eV, the largest entries were 1.2, 1.2, 1.35 and 3.2 times those measured with infrared light (ZnO's by Zu et al., arXiv:2304.14532), and a smaller entry was far rougher."}, "notes": ["The response has local fields but no excitons, and keeps r²SCAN's own gap, which is about 1.3 eV on its k-mesh, though a mesh can miss the band edges.", "d is half of χ⁽²⁾, in Voigt's notation with x, y and z along a, b and c. Symmetry, and Kleinman's at low frequency, gives the entries that aren't listed, and all change sign in the inverted crystal.", "A powder's d is Kurtz and Perry's root mean square over orientations, which ignores phase matching. The largest d is a size, without its sign.", "Miller's ratio is the powder's d over the cube of the mean linear susceptibility.", "The remaining notes are on the crystal's structure and ground state.", "r²SCAN puts Cu's and Ag's filled d levels too high, so such a compound's gap is typically 0.6 to 1.1 eV too narrow, and can close."], "structure": {"cell": {"a": 9.388, "b": 9.634, "c": 4.229, "beta": 90.67}, "sites": [["Ag", "4b", 0, 0.249, 0], ["Y", "2a", 0.2373, 0, 0.7561], ["Y", "2a", 0.7524, 0, 0.2], ["Se", "2a", 0.4467, 0, 0.2575], ["Se", "4b", 0.248, 0.2977, 0.7051], ["S", "2a", 0.0462, 0, 0.2429]], "relaxed_in": "r²SCAN", "starting_structure": "a calculated one from the Open Quantum Materials Database"}, "values": {"powder_d_pm_per_V": 7.37, "largest_d_with_pump_and_harmonic_polarised_alike_pm_per_V": 13.9, "light_polarised_for_that_d": "at θ = 23° from z and φ = 0° from x", "d_pm_per_V": {"d33": 10.4, "d11": -9.38, "d13": 4.77, "d31": 3.86, "d12": -3.06, "d32": -1.79}, "refractive_indices_for_light_polarised": {"at θ = 1° from z and φ = 0° from x": 2.683, "at θ = 89° from z and φ = 180° from x": 2.791, "along b": 2.818}, "miller_ratio_pm_per_V": 0.025}, "ground_state": {"method": "r²SCAN", "program": "dft", "energy_above_hull_meV_per_atom": 11, "magnetic_order": "none"}, "run_times": {"this_property": ["r²SCAN DFPT Raman tensors and χ⁽²⁾ with their ground state (8 atoms, 96 k-points, 324-point k-mesh for the density and further k-points of its own for the field's response): 7.8 min on 16 vCPUs (AMD EPYC)."]}}